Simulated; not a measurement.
{"formula": "Sr2PtCu3Ga4", "space_group": "P-4m2", "property": "electric field gradients and quadrupole couplings", "method": {"name": "r²SCAN", "program": "dft", "known_error": "These runs use's own PAW data, which differ from the ground state's."}, "notes": ["The gradients are for atoms at rest. Vzz is the tensor's principal value of largest size. A coupling is the size of eQVzz/h, for the isotope's tabulated quadrupole moment Q (Stone, IAEA, INDC(NDS)-0833, 2021). A site's number counts its element's sites in the structure's order.", "Spin–orbit coupling is left out, which can move the gradients at and beside Pt. In our tests it moved some heavy elements' by next to nothing, and Bi's in Bi₂Se₃ by over half.", "We haven't compared a gradient at Pt with measurement, so the known error doesn't cover it."], "caution": "Some of these results are doubtful; see the notes after them.", "structure": {"cell": {"a": 4.25, "c": 10.499}, "sites": [["Sr", "2g", 0, 0.5, 0.2515], ["Pt", "1a", 0, 0, 0], ["Cu", "1b", 0.5, 0.5, 0], ["Cu", "2g", 0, 0.5, 0.6293], ["Ga", "1c", 0.5, 0.5, 0.5], ["Ga", "1d", 0, 0, 0.5], ["Ga", "2g", 0, 0.5, 0.8735]], "relaxed_in": "r²SCAN", "starting_structure": "a calculated one from the Alexandria database"}, "values": {"sites": {"Sr": {"Vzz_1e21_V_per_m2": -0.3, "asymmetry": 0.55, "isotope": "87Sr", "quadrupole_coupling_size_MHz": 2.2, "highest_NQR_line_MHz": 0.357}, "Pt": {"Vzz_1e21_V_per_m2": 3.83, "asymmetry": 0.0, "Vzz_axis": "along c"}, "Cu1": {"Vzz_1e21_V_per_m2": 2.3, "asymmetry": 0.0, "isotope": "63Cu", "quadrupole_coupling_size_MHz": 12.2, "highest_NQR_line_MHz": 6.12}, "Cu2": {"Vzz_1e21_V_per_m2": -1.04, "asymmetry": 0.11, "isotope": "63Cu", "quadrupole_coupling_size_MHz": 5.51, "highest_NQR_line_MHz": 2.76}, "Ga1": {"Vzz_1e21_V_per_m2": -4.8, "asymmetry": 0.0, "isotope": "69Ga", "quadrupole_coupling_size_MHz": 19.8, "highest_NQR_line_MHz": 9.91}, "Ga2": {"Vzz_1e21_V_per_m2": -4.96, "asymmetry": 0.0, "isotope": "69Ga", "quadrupole_coupling_size_MHz": 20.5, "highest_NQR_line_MHz": 10.3}, "Ga3": {"Vzz_1e21_V_per_m2": 3.06, "asymmetry": 0.29, "isotope": "69Ga", "quadrupole_coupling_size_MHz": 12.6, "highest_NQR_line_MHz": 6.42}}}, "ground_state": {"method": "r²SCAN", "program": "dft", "energy_above_hull_meV_per_atom": 56, "magnetic_order": "none"}, "notes_on_the_results": {"notes": ["At Pt, a coarser mesh of k-points changes the gradient by 19%.", "By Löwdin's projections in the DFT code, Pt's d orbitals hold 9.03 electrons, and dxy + dx²−y² − (dxz + dyz)/2 − dz² is −0.06, with z along the axis of Vzz. These counts move charge from anions to cations, so they compare only between sites with like neighbours, and to about 0.03 electron. A positive imbalance makes Vzz more positive, but uneven p orbitals, which aren't counted, often outweigh it.", "The gradient at Pt is what is left of large parts that cancel.", "At Sr, Cu1, Cu2, Ga1, Ga2 and Ga3, a coarser mesh of k-points may change the gradient by up to a quarter, or by 0.04 × 10²¹ V/m² where it is small."]}, "run_times": {"this_property": ["r²SCAN single point with electric field gradients (10 atoms, 2,250 k-points): 73 s on 4 vCPUs (Intel Xeon).", "r²SCAN single point with electric field gradients on a coarser k-mesh as a check (10 atoms, 968 k-points): 46 s on 4 vCPUs (Intel Xeon).", "r²SCAN single point (10 atoms, 486 k-points): 51 s on 4 vCPUs (AMD EPYC).", "Together these used 11 vCPU-minutes."]}}